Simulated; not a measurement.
{"film": "amorphous Ga–Zn oxide (Ga:Zn = 5:1)", "defect": "one added H", "series": "Added H atoms in amorphous Ga–Zn oxide (Ga:Zn = 5:1), from site to site", "method": "Plane-wave PAW DFT in our DFT code, at the one k-point (¼, ¼, ¼) and at the film's own fixed lattice. r²SCAN found the structures, with the middle of a smooth cutoff at 330 eV in the searches and then at 540 eV. HSE06, DD-PBE0 and HISS are single points at those structures, at 510 eV. DD-PBE0 has 1/ε∞ = 0.309 of exact exchange, by the film's calculated ε∞, and HISS is a double range-separated hybrid. An even number of electrons was relaxed without spin, and then tested for a lower magnetic state in r²SCAN, but in the hybrids only at saddles with a narrow gap. \"HSE06, relaxed\" is no single point, but has each structure converged again in HSE06. At each charge DFT relaxed starting structures about the site, and for a full shell that stayed there a learned potential proposed more. The lowest form at the site was taken, which needn't be the lowest in the cell. Where hops were searched, it then settled, step by step, into any lower minimum that it reaches with its electrons kept, either over less than 0.2 eV or, if that minimum is no hop away, by a way no higher than its lowest hop. Values are for the settled form unless they say otherwise. H was searched throughout one sphere, of radius 3.5 Å about an O, so its forms lie at different places. At +1 it's a hydroxyl. At −1 it was searched as H⁻ on metal, and separately as a hydroxyl beside two electrons that metals trap within 4.2 Å of the H, and a level takes the lower of those in each method unless it says otherwise. That second search mostly began by drawing two metals together as the O between them made way. It had no learned potential, hops or settling, so how fast its form arises is unknown, and charge 0 wasn't started from it. A formation energy has the Fermi level at the conduction edge, counts O from ½O₂ and H from ½H₂ at rest, and has Kumagai and Oba's correction for a charge's images. A level (q/q′) is the Fermi level at which those charges tie. Levels are counted from the same method's conduction edge in the perfect cell, with its atoms at rest, so a negative one is in the gap and a positive one in the band. That edge is at Γ, from a 2×2×2 mesh. Electrons that spread over more than a quarter of the atoms are the band's, and give no value. Atoms' shares and charges, lengths and harmonic wavenumbers are r²SCAN's. A free energy adds the ideal gas and three modes for each atom that comes or goes, and no other change in the film's vibrations or edges. To see whether the glass itself had relaxed, each full shell's form was undone, with any missing O put back in the best of up to 25 holes. A form one hop away wasn't, and may include such a gain. It's the end of one of the lowest few hops, and others may end lower. In, Ga and Zn count as bonded to O within 2.65, 2.35 and 2.5 Å, and to H within 2.45, 2.2 and 2.25. A bond to O is broken or made if it passes that by 0.15 Å on both sides. Coordinates are in Å from the O, the vacant site, the H or the middle of two H.", "film's_making": "The film is modelled by 8 cubic, periodic and stoichiometric cells of 174 atoms, with no surface and no hydrogen of their own. A learned potential cooled each from a melt, at 10 K/ps from 1,900 to 700 K, at no pressure. r²SCAN relaxed the cells to zero pressure, though a cube keeps a shear stress of about 1 GPa, and aged them: it put a vacancy (neutral, and +2) or a proton at each O, or a hydride beside each metal atom, relaxed, undid that and relaxed again, and kept any form that was over 0.04 eV lower with no O–O or metal–metal bond. A wider search can still find lower ones. A sputtered or ALD film isn't made so, and its structure may differ.", "known_errors": "At 34 sites r²SCAN's search was repeated with twice the effort and another seed. Of their 60 forms, 49 kept their energy within 0.05 eV. Seven came out lower, by up to 0.4 eV (about 30% of r²SCAN's gap), and four higher, by up to 0.75. Forms in five compositions were relaxed again in cells eight times as large, in r²SCAN at the lower cutoff and with no new search. Some bare vacancies then gave their electrons to the band, and fell by 0.4 to 1.5 eV (30% of r²SCAN's gap or more), so the small cell can hold forms that a film wouldn't. They were all three neutral ones whose filled level lay within 0.3 eV of the conduction edge, three of 13 from there to 0.7, and seven of nine at +1 within 0.6, but none of 13 deeper forms. With electrons kept at the defect, 39 levels moved by 0.05 eV (root mean square; 4% of that gap), and 81 formation energies by 0.06, but 20 others, in which more than five atoms move over 0.5 Å, by 0.18 (15%). At the same structures, 16 r²SCAN levels differed in VASP by 0.04 eV, and 40 formation energies by 0.07 (root mean squares; 3 and 5% of the gap). From each method's conduction edge, 29 levels lay on average 0.57 eV higher in r²SCAN than in the RPA with G₀W₀'s edge, and 0.40 higher in HSE06 (19 and 14% of G₀W₀'s gap). DD-PBE0's and HISS's differed from the RPA's by 2 and 5% of it (root mean squares), though their gaps are 17% wider. Those tests were made before the hydroxyl was searched at −1. With about twice the starts its energy stayed within 0.05 eV at 17 of 24 sites, fell at six, by up to 0.3 eV (about 25% of r²SCAN's gap), and rose at one, by 0.4. A site then also starts from the whole cell's other minima, which lowered about one in eight, by a median of 0.3 eV and up to 1.2. Others may be missed by as much. In cells eight times as large, 20 forms with two electrons trapped beside one H were relaxed again too. Five of the nine whose filled level lay over r²SCAN's conduction edge or within 0.3 eV of it gave them to the band, but none of 11 deeper ones. With their electrons kept, their levels moved by 0.05 eV (root mean square; 3% of r²SCAN's gap). With the hydroxyl, 13 r²SCAN levels differed in VASP by 0.02 eV (2% of the gap), and 11 lay on average 0.57 eV over the RPA's, HSE06's 0.36 over, DD-PBE0's 0.04 under and HISS's 0.06 over (19, 12, 1 and 2% of G₀W₀'s gap). The correction for images puts its whole charge at the H, which by a model of two point charges lowers its level by about 0.02 eV.", "lab_check": "We found no measured thermodynamic level or formation energy of this defect in an amorphous film, so those and their trends with composition are unchecked. r²SCAN and HSE06 make H a shallow donor in crystalline ZnO, In₂O₃ and β-Ga₂O₃, as H or muonium is observed to be, while DD-PBE0 and HISS put its (+1/−1) level 0.3 eV under β-Ga₂O₃'s conduction edge. In dense amorphous InGaZnO₄ each method makes the lowest H⁺ stabler than the lowest H⁻ up to the conduction edge, in all eight cells, and in HSE06 no neutral atom was stable at any of 58 sites, as measured carriers and muons imply. A hydroxyl beside two trapped electrons, which was searched after that check, is stabler than the cell's lowest H⁺ at the edge in one of them in DD-PBE0 and HISS, and in none in r²SCAN or HSE06. With no bar set, H⁻'s filled level there (at the 50 or so sites where it stood out from the valence band) was on average 27% shallower in HSE06 than a measured state that grows with H but may be OH's, and 3 to 6% deeper in HISS and DD-PBE0. Five of hydrogen's harmonic wavenumbers in crystalline ZnO and In₂O₃ were 5.3% from measured ones in r²SCAN (root mean square, with the stretches' anharmonicity taken out), which just misses our bar of 5%. HSE06's gap of amorphous InGaZnO₄ is 21% under measured ones, and DD-PBE0's and HISS's are 8 to 9% over.", "cell": {"atoms": "Ga60 Zn12 O102", "side_Å": 12.77, "film's_density_g/cm³": 5.2}, "site": "cell 1, site 154, an O that was chosen at random, apart from its cell's others", "cell's_gap_eV": {"r²SCAN": 2.16, "HSE06": 3.38, "DD-PBE0": 4.69, "HISS": 4.34, "HSE06, relaxed": 3.43}, "calculated_static_permittivity_in_the_correction": 11.0, "charges": [{"charge": "+1", "starting_structures": "66, of which 9 went to another place or bonding", "hydrogen_is": "a hydroxyl", "hydrogen": [{"nearest_O_Å": 0.966, "next_O_Å": 2.33, "between_those_O_Å": 3.29, "nearest_O's_metals": "Ga at 1.85 Å (4 O), Zn at 2.01 Å (5 O)", "Bader_charge_e": 0.61}], "from_the_chosen_site_Å": 2.8, "film's_change": {"furthest_move": "Zn by 1.01 Å", "move_over_0.5_Å": "2 Zn and 1 O", "bonds_broken": "1 Zn–O", "bonds_made": "2 Zn–O"}, "atoms_within_3.5_Å_xyz": "H 0.00 0.00 0.00; O -0.47 0.55 -0.64; O 0.91 -1.35 1.67; Ga -1.46 -0.24 -1.99; Zn -0.78 2.46 -0.11; Ga 0.54 -2.68 0.36; O 1.13 -2.17 -1.34; O -1.88 -1.84 -1.23; O -1.18 -2.57 1.33; O -1.83 2.13 1.63; O 1.03 3.17 -0.11; Ga -0.60 -1.65 2.95", "H's_wavenumbers_cm⁻¹": [3717, 963, 551], "formation_energy_eV": {"r²SCAN": -0.67, "HSE06": -0.45, "DD-PBE0": 0.03, "HISS": -0.19, "HSE06, relaxed": -0.42}, "of_which_the_images'_correction_in_r²SCAN_eV": 0.11}, {"charge": "0", "searched_without": "any start from the hydroxyl beside trapped electrons, which with one electron may be a form too, and the lowest", "starting_structures": "2, of which 2 gave electrons to the conduction band", "no_form": "r²SCAN found none here, and the hybrids weren't tried."}, {"charge": "−1", "searched_as": "H⁻ on metal", "starting_structures": "45, of which 9 went to another place or bonding and 3 gave electrons to the conduction band", "hydrogen_is": "H on metal", "hydrogen": [{"nearest_O_Å": 2.436, "its_metals": "Zn at 1.68 Å (3 O), Ga at 1.72 Å (4 O)", "Bader_charge_e": -0.43}], "from_the_chosen_site_Å": 2.54, "film's_change": {"furthest_move": "O by 1.74 Å", "move_over_0.5_Å": "2 O, 1 Ga and 1 Zn", "bonds_broken": "1 Ga–O and 1 Zn–O", "bonds_made": "1 Ga–O and 1 Zn–O"}, "atoms_within_3.5_Å_xyz": "H 0.00 0.00 0.00; Zn 1.38 -0.77 -0.56; Ga -1.70 -0.23 0.05; O -1.11 -0.20 -2.16; O -1.64 0.42 1.78; O 0.86 -2.46 0.41; O -1.26 2.41 -0.62; O -2.22 -1.98 0.52; O 1.70 2.15 -1.46; O 1.90 -0.35 -2.45; Zn -1.21 2.31 1.74; Ga -1.86 1.51 -2.12; Zn 0.55 3.17 -0.35; O 3.23 0.03 0.21; O -3.18 0.59 -0.83; O 0.60 2.95 1.60", "H's_wavenumbers_cm⁻¹": [1597, 880, 750], "highest_filled_Kohn–Sham_level_with_over_8%_on_H,_where_near_or_over_the_valence_edge_eV": {"r²SCAN": -1.77, "HSE06": -2.84, "DD-PBE0": -4.11, "HISS": -3.74, "HSE06, relaxed": -2.88}, "formation_energy_eV": {"r²SCAN": 0.72, "HSE06": 0.51, "DD-PBE0": -0.1, "HISS": 0.0, "HSE06, relaxed": 0.49}, "of_which_the_images'_correction_in_r²SCAN_eV": 0.17, "to_add_for_a_free_energy_eV": {"for its H, against 0.05 bar of H₂": {"100 °C": 0.32}}}, {"charge": "−1", "searched_as": "a hydroxyl beside two trapped electrons", "starting_structures": "86, of which 23 went to another place or bonding, 5 gave electrons to the conduction band and 1 trapped their charge elsewhere in the film", "hydrogen_is": "a hydroxyl", "hydrogen": [{"nearest_O_Å": 0.975, "next_O_Å": 2.02, "between_those_O_Å": 2.9, "nearest_O's_metals": "Ga at 1.88 Å (4 O), Ga at 2.00 Å (5 O)", "Bader_charge_e": 0.61}], "trapped_electrons": {"of_the_highest_filled_level": "Ga with 3 O has 27% (and gains 0.82 e), Zn with 3 O has 15% (and gains 0.29 e)", "closest_of_those_metals": "Ga–Zn at 2.40 Å, against 3.42 in the perfect film"}, "from_the_chosen_site_Å": 3.24, "film's_change": {"furthest_move": "Ga by 2.91 Å", "move_over_0.5_Å": "4 Ga, 4 Zn and 4 O", "bonds_broken": "5 Ga–O and 4 Zn–O", "bonds_made": "5 Ga–O and 4 Zn–O"}, "atoms_within_3.5_Å_xyz": "H 0.00 0.00 0.00; O -0.17 0.09 -0.96; O 1.18 0.41 1.59; Ga 1.15 -0.82 -1.94; Ga -1.04 1.83 -1.44; Ga 1.15 2.17 0.90; O -0.50 2.57 0.24; O 0.46 -2.73 0.19; Ga 2.71 -0.12 0.71; Zn -0.01 -0.77 2.73; O 2.60 -1.09 -0.88; O 2.46 1.69 -0.30; O -3.09 0.30 -0.21; O -1.44 -2.13 2.26; O -1.78 0.71 -2.85; Ga -2.88 -0.44 -1.91", "H's_wavenumbers_cm⁻¹": [3548, 1090, 652], "trapped_electrons'_Kohn–Sham_level_eV": {"r²SCAN": -0.17, "HSE06": -0.74, "DD-PBE0": -1.81, "HISS": -1.18, "HSE06, relaxed": -0.88}, "formation_energy_eV": {"r²SCAN": 0.53, "HSE06": 0.36, "DD-PBE0": -0.11, "HISS": 0.22, "HSE06, relaxed": 0.34}, "of_which_the_images'_correction_in_r²SCAN_eV": 0.11, "relaxed_at_+1,_in_r²SCAN_at_the_lower_cutoff": {"over_the_form_given_at_+1_eV": 0.66, "film's_furthest_atom_from_its_first_place_Å": 3.18}}], "level_(+1/−1)_from_the_conduction_edge_eV": {"r²SCAN": 0.6, "HSE06": 0.4, "DD-PBE0": -0.07, "HISS": 0.09, "HSE06, relaxed": 0.38}, "that_level_with_each_form_at_−1_eV": {"searched as H⁻ on metal": {"r²SCAN": 0.7, "HSE06": 0.48, "DD-PBE0": -0.06, "HISS": 0.09, "HSE06, relaxed": 0.46}, "searched as a hydroxyl beside two trapped electrons": {"r²SCAN": 0.6, "HSE06": 0.4, "DD-PBE0": -0.07, "HISS": 0.21, "HSE06, relaxed": 0.38}}, "stable_charge_at_the_conduction_edge,_before_any_hop": {"r²SCAN": "+1", "HSE06": "+1", "DD-PBE0": "−1", "HISS": "+1", "HSE06, relaxed": "+1"}, "those_methods_agree_on_it": false, "notes": ["At charge +1, the film doesn't go back once the defect is undone, but in r²SCAN stays 0.36 eV over where it began.", "In the first form at −1, the film doesn't go back once the defect is undone, but in r²SCAN stays 0.35 eV over where it began.", "In the second form at −1, in r²SCAN, the highest filled level lies over the conduction edge or within 0.3 eV of it, so in a larger cell the band may take its electrons.", "In the second form at −1, the film doesn't go back once the defect is undone, but in r²SCAN stays 0.29 eV over where it began."], "note_on_the_runs": "A run of rough relaxations has up to four, with the time of all and the steps of the longest.", "run_times": ["rough r²SCAN relaxations of a search, in our DFT code, 59 runs (174 to 175 atoms): 63 to 2,406 s each on 4 vCPUs (AMD EPYC, Intel Xeon).", "relaxations with a learned potential, and not DFT, 2 runs (175 atoms): 4 to 6 s each on one shared H100.", "r²SCAN relaxation and single point, in our DFT code, 7 runs (174 to 175 atoms): 155 to 621 s each on 8 vCPUs (AMD EPYC, Intel Xeon).", "single points in HSE06, DD-PBE0, HISS, with the search for lower states, in our DFT code, 4 runs (174 to 175 atoms): 40 to 55 s each on one H100.", "HSE06 relaxation and single point, in our DFT code, 4 runs (174 to 175 atoms): 22 to 33 s each on one H100.", "r²SCAN force constants by finite differences, in our DFT code, 3 runs (175 atoms): 280 to 670 s each on 8 vCPUs (AMD EPYC, Intel Xeon).", "the molecule H₂ in each method, in our DFT code (2 atoms): 41 s on one H200.", "single points in r²SCAN, HSE06, DD-PBE0, HISS, with the search for lower states, in our DFT code (174 atoms): 123 s on one H100.", "single points in HSE06, with the search for lower states, in our DFT code (174 atoms): 44 s on one H100."]}